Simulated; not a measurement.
{"reaction": "In(OMe)3 + HF → InF(OMe)2 + MeOH", "what": "Exchange of OMe in trimethoxoindium with HF, in the gas", "ligands": {"OMe": "methoxo"}, "about": "Each species is calculated as one uncharged molecule in vacuum, in its lowest form found, whatever its form in a real solid, liquid or vapour. Molecules are chosen to fill series, and some have never been made.", "series": ["Exchange of OMe in M(OMe)3 with HF, in the gas", "Exchange of X in InX3 with HF, in the gas", "Exchange of OMe in In(OMe)3 with a co-reactant, in the gas"], "method": {"program": "The DFT code, in Gaussian basis sets, with all electrons and scalar relativity (X2C).", "structures": "Shapes, conformers and spins were searched with the learned potential OrbMol-v2. The lowest few of each spin were then relaxed in PBE0-D3(BJ), which also gave the harmonic vibrations. That used x2c-TZVPPall on C and H, and the energies' basis on other atoms.", "energies": "Single points on those structures, each with a search for lower electronic states, in x2c-TZVPPall (quadruple zeta from K on) with added diffuse functions, and with no counterpoise correction. Open shells are unrestricted, and so is a singlet where that lowers it. Each species has the spin that is lowest in ωB97M-V, which is the main method. ωB97M(2) is a double hybrid.", "CCSD(T)": "On restricted Hartree–Fock orbitals, in x2c-TZVPPall, plus MP2's change on going to x2c-QZVPPall with added diffuse functions. Hf to Hg instead have cc-pwCVTZ-PP and cc-pwCVQZ-PP, with core potentials. The valence is correlated, with any shells just under it, and the rest is frozen. It isn't extrapolated to a complete basis.", "thermal_terms": "An ideal gas at 1 bar, of rigid rotors with PBE0-D3(BJ)'s unscaled harmonic vibrations. The entropy of modes under about 100 cm⁻¹ is damped by Grimme's formula. Only one conformer counts, so entropies and free energies of floppy molecules are rough. All the methods share these terms, and the spin–orbit shift.", "charges_and_bond_orders": "Intrinsic charges and spin populations come from the DFT code's own form of intrinsic atomic orbitals, and bond orders are Wiberg–Mayer indices in similar orbitals.", "spin_orbit_coupling": "Its shift is that of self-consistent two-component PBE0, in a triple-zeta basis with spin–orbit core potentials on heavy atoms. A light degenerate radical has its first-order lowering instead, and a free F, Cl or Br atom has its hydride's shift plus that lowering (an atom's from the DFT code's built-in PBE atom)."}, "check_against_measurements": "This reaction counts as unchecked, as the check had too few cases like it. On 30 measured exchange enthalpies (nearly all the mean, per ligand, of replacing all of a centre's halides, methyls or hydrides with HF or water), ωB97M-V is off by a mean of 5 kJ/mol (11%), and passes the marks that were set beforehand.", "check_of_the_search": "Of 139 random reactions that were searched again, with 2.5 times the effort and other random starts, 0 of 263 species and 2 of 32 saddles came out over 4 kJ/mol lower. The largest fall in a barrier was 41 kJ/mol (13%). The reaction enthalpies moved by a mean of 0.1 kJ/mol (0.04%). That leaves out 1 whose repeat hadn't ended.", "products_less_reactants": {"enthalpy_at_298_K_kJ_per_mol": {"ωB97M-V": -38.1, "PBE0-D3(BJ)": -35.8, "r²SCAN-D4": -39.4, "ωB97M(2)": -35.2, "CCSD(T)": -29.6}, "agreement": "The 5 values agree on its sign. They span 10 kJ/mol, or 26% of ωB97M-V's.", "its_parts_kJ_per_mol": {"ωB97M-V electronic energy": -42.0, "spin–orbit shift": 0.1, "PBE0-D3(BJ) zero-point energy": 7.3, "heating to 298 K": -3.4}, "PBE0-D3(BJ)_entropy_at_298_K_J_per_mol_K": 29, "ωB97M-V_Gibbs_energy_at_1_bar_kJ_per_mol": {"298 K": -47, "500 K": -54, "700 K": -60}, "D3(BJ)_dispersion's_part_of_PBE0's_value_kJ_per_mol": 3.7}, "barrier": {"path": "One step, in the reactant's spin, in which one molecule of the co-reactant binds to the centre, and passes a hydrogen to the leaving ligand's donor atom. No other mechanism was searched, and one may be faster. Any complex of the two reactants isn't calculated here. Where a Lewis acid meets a base such as NH3 or H2O, the barrier from their complex can be higher by 100 kJ/mol or more.", "no_result": "In 48 tries the learned potential OrbMol-v2 found no saddle point that joins these reactants and products. That doesn't show that there is none."}, "species": [{"species": "In(OMe)3", "name": "trimethoxoindium", "formula": "C3H9InO3", "spin": "singlet", "starts_relaxed": {"by the learned potential": 32, "by DFT, until clearly higher": 2}, "in_PBE0-D3(BJ)": {"bonds_to_the_centre": [{"ligand": "OMe", "count": 3, "distances_Å": {"In–O": 1.973}, "bond_order": 0.78, "relaxed_force_constant_N_per_m": 299, "ligand's_intrinsic_charge_e": -0.46}], "angles_degrees": {"O–In–O": [120]}, "centre's_charge_e": {"intrinsic": 1.39, "Bader": 1.83}, "dipole_moment_D": 0.05, "highest_filled_level_eV": -7.66, "orbital_gap_eV": 5.77, "zero_point_energy_kJ_per_mol": 323.7, "entropy_at_298_K_J_per_mol_K": 454, "strongest_harmonic_infrared_bands_[cm⁻¹,km/mol]": [[556, 169], [1103, 667], [2996, 301], [3053, 131], [3079, 96]], "atoms_Å": "In 0.000 0.000 0.000; C 1.529 0.090 -2.541; O 0.370 0.520 -1.867; H 1.494 0.489 -3.559; H 2.450 0.452 -2.070; H 1.597 -1.002 -2.612; C -2.568 1.470 0.232; O -1.627 0.662 0.899; H -3.110 0.921 -0.547; H -2.119 2.355 -0.233; H -3.300 1.815 0.968; C 1.034 -1.570 2.297; O 1.265 -1.163 0.970; H 1.894 -2.162 2.624; H 0.140 -2.198 2.395; H 0.927 -0.726 2.988"}}, {"species": "HF", "name": "hydrogen fluoride", "formula": "HF", "smiles": "F", "spin": "singlet"}, {"species": "InF(OMe)2", "name": "fluorodimethoxoindium", "formula": "C2H6FInO2", "spin": "singlet", "starts_relaxed": {"by the learned potential": 32, "by DFT, until clearly higher": 2}, "in_PBE0-D3(BJ)": {"bonds_to_the_centre": [{"ligand": "F", "count": 1, "distances_Å": {"In–F": 1.957}, "bond_order": 0.6, "relaxed_force_constant_N_per_m": 310, "ligand's_intrinsic_charge_e": -0.62}, {"ligand": "OMe", "count": 2, "distances_Å": {"In–O": 1.955}, "bond_order": 0.82, "relaxed_force_constant_N_per_m": 317, "ligand's_intrinsic_charge_e": -0.43}], "angles_degrees": {"F–In–O": [115, 116], "O–In–O": [130]}, "centre's_charge_e": {"intrinsic": 1.49, "Bader": 1.9}, "dipole_moment_D": 0.46, "highest_filled_level_eV": -7.97, "orbital_gap_eV": 5.69, "zero_point_energy_kJ_per_mol": 220.6, "entropy_at_298_K_J_per_mol_K": 418, "strongest_harmonic_infrared_bands_[cm⁻¹,km/mol]": [[574, 83], [591, 58], [1089, 395], [3009, 172], [3074, 62]], "atoms_Å": "In 0.000 0.000 0.000; F -1.203 1.381 -0.690; C -1.333 0.055 2.619; O -0.248 -0.470 1.881; H -1.039 0.086 3.672; H -1.616 1.069 2.317; H -2.218 -0.584 2.531; C 1.380 -0.129 -2.594; O 1.280 -0.695 -1.302; H 2.248 0.536 -2.653; H 0.495 0.443 -2.892; H 1.519 -0.938 -3.316"}}, {"species": "MeOH", "name": "methanol", "formula": "CH4O", "smiles": "CO", "spin": "singlet"}], "run_times": ["search over shapes, conformers and spins, with the learned potential OrbMol-v2, 4 runs (2 to 16 atoms): 10 to 79 s each on 4 vCPUs (AMD EPYC).", "PBE0-D3(BJ) relaxations and vibrations, in the DFT code (16 atoms): 153 s on 8 vCPUs (AMD EPYC).", "single points in four functionals, with PBE0's charges and bond orders, in the DFT code (16 atoms): 74 s on 8 vCPUs (AMD EPYC).", "PBE0-D3(BJ) relaxations and vibrations, in the DFT code, 3 runs (2 to 12 atoms): 4 to 229 s each on 4 vCPUs (AMD EPYC).", "single points in four functionals, with PBE0's charges and bond orders, in the DFT code, 3 runs (2 to 12 atoms): 9 to 95 s each on 4 vCPUs (AMD EPYC).", "PBE0 single points without and with spin–orbit coupling, in the DFT code, 4 runs (2 to 16 atoms): 3 to 14 s each on 4 vCPUs (AMD EPYC).", "CCSD(T) in a triple-zeta basis, and MP2 in a quadruple-zeta one, in the DFT code, 2 runs (12 to 16 atoms): 69 to 234 s each on 16 vCPUs (AMD EPYC).", "CCSD(T) in a triple-zeta basis, and MP2 in a quadruple-zeta one, in the DFT code, 2 runs (2 to 6 atoms): 3 to 5 s each on 4 vCPUs (AMD EPYC).", "search for the saddle point, with the learned potential OrbMol-v2 (18 atoms): 534 s on 4 vCPUs (AMD EPYC)."]}